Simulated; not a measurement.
{"formula": "La2Zr3Si4", "space_group": "P2_1/c", "property": "magnetic moments under pressure", "method": {"name": "r²SCAN, from cells of slightly less and more volume with the shape and atoms relaxed, at 0 K", "program": "dft", "known_error": "In our tests of r²SCAN on three strongly magnetic metals, the net moment's fall with pressure was within 12% of the measured one in two of them, but three times too small in YFe₂, and in 29 crystals whose d ln m/d ln V was 1 or more, another meta-GGA found no magnetic order in half, and typically differed by a factor of two in the rest."}, "caution": "The crystal's structure or ground state is in some doubt; see the notes after the results.", "values": {"log_moment_slope_with_log_volume": 11.4, "hydrostatic_bulk_modulus_GPa": 102}, "structure": {"cell": {"a": 7.506, "b": 7.521, "c": 7.305, "beta": 108.26}, "sites": [["La", "4e", 0.3122, 0.1677, 0.4282], ["Zr", "2a", 0, 0, 0], ["Zr", "4e", 0.2426, 0.6762, 0.2485], ["Si", "4e", 0.0034, 0.1228, 0.6288], ["Si", "4e", 0.4143, 0.5375, 0.6206]], "relaxed_in": "r²SCAN", "starting_structure": "a guess, made by putting other elements into a known structure and scaling its cell"}, "ground_state": {"method": "r²SCAN", "program": "dft", "energy_above_hull_meV_per_atom": 21, "magnetic_order": "ferromagnetic", "kind_of_order_is_decided_in_this_method": false}, "notes_on_the_results": {"notes": ["With 2% less and more volume (steps of 0.02 in ln V), and the shape and atoms relaxed, in the same magnetic order, the pressure changes by +2.11 and −1.95 GPa, which is a bulk modulus of 102 GPa. Each 1% of volume changes a by 0.33%, b by 0.34% and c by 0.32%, and the angles too.", "The integral of the spin density's size, which is 0.08 μB per atom, changes by −27.18% when squeezed and by +18.61% when stretched, so d ln m/d ln V is 11.45. The net moment changes by −0.149 and +0.099 μB per formula unit.", "The remaining notes are on the crystal's structure and ground state.", "The magnetic order is undecided, since the lowest states are too close to rank with confidence. DFT often gives a metal weak moments that the real one lacks, so this one's may not be real."]}, "run_times": {"this_property": ["r²SCAN relaxation in a fixed cell, 7 runs (18 atoms, 240 k-points, spin-polarised): from 73 s to 4.2 min (both of those: 3 steps) on 16 vCPUs, summing to 20 min."]}}